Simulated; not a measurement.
{"formula": "La5Ir2Au", "space_group": "I4/mcm", "property": "plasma frequency and Fermi velocity", "method": {"name": "r²SCAN", "program": "The DFT code and BoltzTraP2 26.3.1", "known_error": "In our tests on 28 metals, its plasma frequencies missed the measured ones by 13% in the median and were mostly too high, most of all in the magnets Fe and FeSn, at 1.7 and 2.6 times the measured."}, "notes": ["BoltzTraP2 interpolated the bands from 851 irreducible k-points. The sums over the Fermi surface are at 300 K, without spin–orbit coupling. The plasma frequency is Drude's, unscreened. All electrons are taken to have one mean free path λ, which isn't calculated. Correlations that make electrons heavier are left out.", "These are the figures of the magnetic order that is given, and can change much with that order."], "caution": "The crystal's structure or ground state is in some doubt; see the notes after the results.", "structure": {"cell": {"a": 8.005, "c": 14.042}, "sites": [["La", "4c", 0, 0, 0], ["La", "16l", 0.1643, 0.6643, 0.1342], ["Ir", "8h", 0.3637, 0.8637, 0], ["Au", "4a", 0, 0, 0.25]], "relaxed_in": "r²SCAN", "starting_structure": "a calculated one from the Alexandria database"}, "values": {"plasma_frequency_eV": 2.45, "rms_fermi_velocity_1e5_m_per_s": 2.37, "resistivity_times_mean_free_path_1e-16_ohm_m2": 21.9, "lowest_plasma_frequency_eV": 2.34, "highest_plasma_frequency_eV": 2.5, "resistivity_times_mean_free_path_along_best_axis_1e-16_ohm_m2": 21.3, "resistivity_times_mean_free_path_along_worst_axis_1e-16_ohm_m2": 23.2, "spin_polarisation_of_current_percent": 0}, "ground_state": {"method": "r²SCAN", "program": "dft", "energy_above_hull_meV_per_atom": 19, "magnetic_order": "ferromagnetic", "kind_of_order_is_decided_in_this_method": false}, "notes_on_the_results": {"notes": ["The plasma frequency is 2.50 eV in the ab plane and 2.34 along c, with a root mean square of 2.45.", "The resistivity times λ is 21.3 × 10⁻¹⁶ Ω m² in the ab plane and 23.2 along c, with a harmonic mean of 21.9.", "The mean plasma frequency is 1.73 eV for the majority spin and 1.73 eV for the minority spin, which add in squares. In these sums the two spins have 0.64 and 0.51 states per eV and atom, with root-mean-square velocities of 2.24 and 2.52 × 10⁵ m/s. With one relaxation time, the current's spin polarisation is 0%.", "The remaining notes are on the crystal's structure and ground state.", "The magnetic order is undecided, since a rougher run with opposed spins, which are slight within the atomic spheres, ended near or below parallel spins and wasn't followed up. DFT often gives a metal weak moments that the real one lacks, so this one's may not be real."]}, "run_times": {"this_property": ["r²SCAN single point with band energies, 11 runs (16 atoms, 200 k-points, spin-polarised): from 51 s (bands at 27 k-points) to 3.3 min (bands at 320 k-points) on 16 vCPUs (AMD EPYC), summing to 22 min.", "BoltzTraP2, band interpolation and Boltzmann transport, 5 runs (16 atoms): from 4 s (20 bands, 27 irreducible k-points) to 13 s (21 bands, 851 irreducible k-points) on 4 vCPUs (AMD EPYC), summing to 32 s.", "Together these used 6.0 vCPU-hours."]}}